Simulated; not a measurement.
{"reaction": "[Ti(OH)4]2 → 2 Ti(OH)4", "what": "Splitting the dimer of tetrahydroxotitanium, in the gas", "ligands": {"OH": "hydroxo"}, "about": "Each species is calculated as one uncharged molecule in vacuum, in its lowest form found, whatever its form in a real solid, liquid or vapour. Molecules are chosen to fill series, and some have never been made.", "series": ["Splitting the dimer of M(OH)4, in the gas", "Splitting the dimer of TiZ4, in the gas"], "method": {"program": "The DFT code, in Gaussian basis sets, with all electrons and scalar relativity (X2C).", "structures": "Shapes, conformers and spins were searched with the learned potential OrbMol-v2. The lowest few of each spin were then relaxed in PBE0-D3(BJ), which also gave the harmonic vibrations. That used x2c-TZVPPall on C and H, and the energies' basis on other atoms.", "energies": "Single points on those structures, each with a search for lower electronic states, in x2c-TZVPPall (quadruple zeta from K on) with added diffuse functions, and with no counterpoise correction. Open shells are unrestricted, and so is a singlet where that lowers it. Each species has the spin that is lowest in ωB97M-V, which is the main method. ωB97M(2) is a double hybrid.", "CCSD(T)": "On restricted Hartree–Fock orbitals, in x2c-TZVPPall, plus MP2's change on going to x2c-QZVPPall with added diffuse functions. Hf to Hg instead have cc-pwCVTZ-PP and cc-pwCVQZ-PP, with core potentials. The valence is correlated, with any shells just under it, and the rest is frozen. It isn't extrapolated to a complete basis.", "thermal_terms": "An ideal gas at 1 bar, of rigid rotors with PBE0-D3(BJ)'s unscaled harmonic vibrations. The entropy of modes under about 100 cm⁻¹ is damped by Grimme's formula. Only one conformer counts, so entropies and free energies of floppy molecules are rough. All the methods share these terms, and the spin–orbit shift.", "charges_and_bond_orders": "Intrinsic charges and spin populations come from the DFT code's own form of intrinsic atomic orbitals, and bond orders are Wiberg–Mayer indices in similar orbitals.", "spin_orbit_coupling": "Only degenerate radicals' first-order lowering is counted, from their PBE0 orbitals, or for a free atom from the DFT code's built-in PBE atom."}, "check_against_measurements": "This reaction counts as unchecked, as the check had too few cases like it. On 20 measured enthalpies of splitting dimers (halides of Li, Na, K, Al, Ga, In, Sn and Fe, and Al2Me6), ωB97M-V is off by a mean of 5 kJ/mol (3.1%), and passes the marks that were set beforehand.", "check_of_the_search": "Of 139 random reactions that were searched again, with 2.5 times the effort and other random starts, 0 of 263 species and 2 of 32 saddles came out over 4 kJ/mol lower. The largest fall in a barrier was 41 kJ/mol (13%). The reaction enthalpies moved by a mean of 0.1 kJ/mol (0.04%). That leaves out 1 whose repeat hadn't ended.", "products_less_reactants": {"enthalpy_at_298_K_kJ_per_mol": {"ωB97M-V": 82.6, "PBE0-D3(BJ)": 76.6, "r²SCAN-D4": 83.5, "ωB97M(2)": 91.1, "CCSD(T)": 104.4}, "agreement": "The 5 values agree on its sign. They span 28 kJ/mol, or 34% of ωB97M-V's.", "its_parts_kJ_per_mol": {"ωB97M-V electronic energy": 92.3, "spin–orbit shift": 0.0, "PBE0-D3(BJ) zero-point energy": -12.5, "heating to 298 K": 2.8}, "PBE0-D3(BJ)_entropy_at_298_K_J_per_mol_K": 187, "ωB97M-V_Gibbs_energy_at_1_bar_kJ_per_mol": {"298 K": 27, "500 K": -14, "700 K": -54}, "D3(BJ)_dispersion's_part_of_PBE0's_value_kJ_per_mol": 16.4}, "ceilings_on_the_rate": {"method": "A rough ceiling, as no path was searched: the equilibrium constant, times the rate at which the two products would rejoin if every collision of hard spheres 5 Å across did so, and at most kT/h. A barrier to rejoining, a change of spin or the need to line up makes the real rate lower, perhaps by powers of ten. It's the forward rate alone, in the high-pressure limit, so a small molecule at a reactor's pressure can be far slower, and a surface far faster. The rates aren't checked against measurements, and an error of 10 kJ/mol changes one 8-fold at 300 °C. The methods share their entropies, whose error can be tenfold too, and isn't in the spread.", "200 °C": {"log10_of_the_rate_per_s": {"ωB97M-V": 10.3, "PBE0-D3(BJ)": 11.0, "r²SCAN-D4": 10.2, "ωB97M(2)": 9.4, "CCSD(T)": 7.9}, "spread_across_methods_in_powers_of_ten": 3.1, "in_ωB97M-V": {"set_by": "the products' parting", "ΔH_kJ_per_mol": 81, "log10_of_the_prefactor_of_exp(−ΔH/RT)_per_s": 19.3}}, "300 °C": {"log10_of_the_rate_per_s": {"ωB97M-V": 12.0, "PBE0-D3(BJ)": 12.5, "r²SCAN-D4": 11.9, "ωB97M(2)": 11.2, "CCSD(T)": 10.0}, "spread_across_methods_in_powers_of_ten": 2.5, "in_ωB97M-V": {"set_by": "the products' parting", "ΔH_kJ_per_mol": 80, "log10_of_the_prefactor_of_exp(−ΔH/RT)_per_s": 19.3}}, "400 °C": {"log10_of_the_rate_per_s": {"ωB97M-V": 13.1, "PBE0-D3(BJ)": 13.1, "r²SCAN-D4": 13.0, "ωB97M(2)": 12.5, "CCSD(T)": 11.4}, "spread_across_methods_in_powers_of_ten": 1.7, "at the cap that kT/h sets": ["PBE0-D3(BJ)"], "in_ωB97M-V": {"set_by": "the products' parting", "ΔH_kJ_per_mol": 79, "log10_of_the_prefactor_of_exp(−ΔH/RT)_per_s": 19.3}}}, "species": [{"species": "[Ti(OH)4]2", "name": "tetrahydroxotitanium dimer", "formula": "H8O8Ti2", "spin": "singlet", "starts_relaxed": {"by the learned potential": 88, "by DFT, until clearly higher": 7}, "in_PBE0-D3(BJ)": {"bonds_to_the_centre": [{"ligand": "OH", "count": 4, "distances_Å": {"Ti–O": 1.815}, "bond_order": 0.99, "relaxed_force_constant_N_per_m": 294, "ligand's_intrinsic_charge_e": -0.4}, {"ligand": "OH", "count": 1, "binds": "bridging", "distances_Å": {"Ti–O": [1.985, 2.019]}, "sum_of_those_bonds'_orders": 0.95, "ligand's_intrinsic_charge_e": -0.42}, {"ligand": "OH", "count": 1, "distances_Å": {"Ti–O": 1.799}, "bond_order": 1.02, "relaxed_force_constant_N_per_m": 356, "ligand's_intrinsic_charge_e": -0.37}, {"ligand": "OH", "count": 1, "binds": "bridging", "distances_Å": {"Ti–O": [2.004, 2.061]}, "sum_of_those_bonds'_orders": 0.9, "ligand's_intrinsic_charge_e": -0.43}, {"ligand": "OH", "count": 1, "distances_Å": {"Ti–O": 1.83}, "bond_order": 0.93, "relaxed_force_constant_N_per_m": 301, "ligand's_intrinsic_charge_e": -0.42}], "angles_degrees": {"O–Ti–O": [71, 85, 89, 98, 100, 101, 113, 114, 130, 156]}, "distance_between_the_centres_Å": 3.289, "bond_order_between_the_centres": 0.0, "centre's_charge_e": {"intrinsic": 1.6, "Bader": 2.4}, "dipole_moment_D": 2.48, "highest_filled_level_eV": -8.52, "orbital_gap_eV": 6.84, "zero_point_energy_kJ_per_mol": 283.7, "entropy_at_298_K_J_per_mol_K": 546, "strongest_harmonic_infrared_bands_[cm⁻¹,km/mol]": [[556, 229], [737, 390], [767, 454], [3919, 437], [3938, 240]], "atoms_Å": "Ti 0.000 0.000 0.000; O -1.636 0.182 0.764; H -2.527 -0.101 0.570; O -0.665 1.332 -4.331; H -0.454 2.137 -4.804; O 0.517 -1.208 -3.965; H 0.168 -1.375 -4.842; O -0.738 0.811 -1.695; H -1.521 1.352 -1.778; Ti 0.475 0.445 -3.224; O 0.973 1.144 0.990; H 0.621 1.604 1.753; O 1.287 -0.336 -1.498; H 1.648 -1.225 -1.511; O 1.948 1.445 -3.529; H 2.734 1.327 -2.994; O 0.307 -1.748 0.444; H -0.173 -2.142 1.173"}}, {"species": "Ti(OH)4", "name": "tetrahydroxotitanium", "formula": "H4O4Ti", "spin": "singlet", "starts_relaxed": {"by the learned potential": 32, "by DFT, until clearly higher": 2}, "in_PBE0-D3(BJ)": {"bonds_to_the_centre": [{"ligand": "OH", "count": 4, "distances_Å": {"Ti–O": 1.802}, "bond_order": 0.99, "relaxed_force_constant_N_per_m": 358, "ligand's_intrinsic_charge_e": -0.39}], "angles_degrees": {"O–Ti–O": [108, 110]}, "centre's_charge_e": {"intrinsic": 1.58, "Bader": 2.36}, "dipole_moment_D": 0.01, "highest_filled_level_eV": -9.03, "orbital_gap_eV": 7.89, "zero_point_energy_kJ_per_mol": 135.6, "entropy_at_298_K_J_per_mol_K": 366, "strongest_harmonic_infrared_bands_[cm⁻¹,km/mol]": [[256, 272], [464, 276], [490, 276], [782, 537], [3943, 672]], "atoms_Å": "Ti 0.000 0.000 0.000; O -1.292 0.368 1.200; H -2.085 0.892 1.092; O -0.550 0.427 -1.661; H -0.829 -0.147 -2.373; O 1.477 0.967 0.359; H 1.702 1.459 1.148; O 0.365 -1.761 0.102; H 1.214 -2.201 0.130"}}], "notes_on_the_results": {"remarks": ["The dimer is bridged by 2 OH."]}, "run_times": ["search over shapes, conformers and spins, with the learned potential OrbMol-v2, 2 runs (9 to 18 atoms): 47 to 274 s each on 4 vCPUs (Intel Xeon).", "PBE0-D3(BJ) relaxations and vibrations, in the DFT code (18 atoms): 1,156 s on 8 vCPUs (AMD EPYC).", "single points in four functionals, with PBE0's charges and bond orders, in the DFT code (18 atoms): 111 s on 8 vCPUs (AMD EPYC).", "PBE0-D3(BJ) relaxations and vibrations, in the DFT code (9 atoms): 113 s on 4 vCPUs (AMD EPYC).", "single points in four functionals, with PBE0's charges and bond orders, in the DFT code (9 atoms): 52 s on 4 vCPUs (AMD EPYC).", "CCSD(T) in a triple-zeta basis, and MP2 in a quadruple-zeta one, in the DFT code (18 atoms): 46 s on one H200.", "CCSD(T) in a triple-zeta basis, and MP2 in a quadruple-zeta one, in the DFT code (9 atoms): 79 s on 8 vCPUs (AMD EPYC)."]}